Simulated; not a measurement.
{"formula": "CaPtSi", "space_group": "Pnma", "property": "surface energy and work function", "of": {"face": "(1 0 1)", "termination": "2 Ca, with Pt at 0.12 Å beneath it as cut"}, "method": {"name": "r²SCAN on a slab", "program": "dft", "known_error": "In our r²SCAN tests, work functions were 0.2 eV too low on average and up to 0.7 (37 faces of 16 crystals), and five elements' mean surface energies within 21% of measurement; compounds' are untested."}, "notes": ["The surface stress is rough: in our test on one face of a metal, it went from 0.8 to 1.9 N/m with the mesh and the thickness.", "The cut breaks 13.6 Ca–Pt (2.99 to 3.20 Å), 13.6 Ca–Si (3.07 to 3.25 Å), 9.1 Ca–Ca (3.47 Å) and 4.5 Pt–Si (2.50 Å) bonds per nm², for the two new faces together.", "The slab is bare and stoichiometric. A learned potential (PET-OMat) chose its cut and starting positions, from which r²SCAN relaxed it. A reconstruction may have been missed, and no other thickness was tried.", "The values leave out spin–orbit coupling.", "The remaining notes are on the crystal's structure and ground state.", "A real form can lie above another if it is made at high pressure or temperature. DFT can also misrank two forms, as r²SCAN puts rutile above anatase, and hcp Co above bcc."], "values": {"surface_energy_J_per_m2": 0.78, "work_function_eV": 2.59, "tensile_surface_stress_averaged_over_directions_N_per_m": 1.1, "outer_atoms_move_out_from_slab_middle_A": {"Ca": 0.1}}, "structure": {"cell": {"a": 7.144, "b": 4.355, "c": 7.184}, "sites": [["Ca", "4c", 0.0061, 0.25, 0.1882], ["Pt", "4c", 0.3099, 0.25, 0.9027], ["Si", "4c", 0.1738, 0.25, 0.5821]], "relaxed_in": "r²SCAN", "starting_structure": "a calculated one from the Materials Project", "slab": {"atoms": 36, "thickness_A": 15.2, "surface_cell": {"a": 4.35, "b": 10.13, "gamma": 90.0}}}, "ground_state": {"method": "r²SCAN", "program": "dft", "energy_above_hull_meV_per_atom": 61, "magnetic_order": "none"}, "notes_on_the_results": {"notes": ["The remaining notes are on the crystal's structure and ground state.", "The crystal lies 61 meV per atom above another structure of this formula, one from the Materials Project in space group P2_13."]}, "run_times": {"this_property": ["The learned potential PET-OMat, first guess at the structure, which DFT may not use (12 atoms): 8 s on 4 vCPUs (Intel Xeon).", "The learned potential PET-OMat, screening and relaxations of candidate slabs, 3 runs (at most 112 atoms): from 45 s (1 face) to 3.6 min (14 faces) on 16 vCPUs (Intel Xeon), summing to 5.1 min.", "r²SCAN relaxation in a fixed cell, 5 runs (cell with vacuum): from 29 s (24 atoms, 54 k-points, 6 steps) to 61 s (48 atoms, 27 k-points, 5 steps) on 16 vCPUs, summing to 3.7 min.", "r²SCAN single point, 9 runs: from 11 s (12 atoms, 1,040 k-points) to 61 s (24 atoms, 104 k-points, cell with vacuum) on 16 vCPUs, summing to 5.7 min.", "Together these used 3.9 vCPU-hours.", "These runs were for 5 cuts of its faces together."]}}